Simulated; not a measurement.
{"formula": "AgInSe2", "space_group": "I-42d", "property": "point defect", "of": {"defect": "interstitial In"}, "method": {"name": "r²SCAN+rVV10 supercell at one k-point, searched from several starting structures in PBEsol, corrected for its size, and set against HSE06's band edges", "program": "VASP 6.6.1, with our DFT code for the band edges and the permittivity, and pydefect 0.10.1 for the correction", "known_error": "This sort of defect wasn't checked systematically, but donors' levels deeper than 0.1 eV were 0.4 eV from measured ones on average, and anion vacancies' 0.6 eV; formation energies were 0.5 eV off for Schottky and Frenkel pairs, nearly all in halides, and a like calculation of neutral oxygen vacancies was 0.8 eV off."}, "notes": ["The remaining notes are on the crystal's structure and ground state.", "r²SCAN+rVV10 puts Cu's and Ag's filled d levels too high, so such a compound's gap is typically 0.6 to 1.1 eV too narrow, and can close."], "caution": "Some of these results are doubtful; see the notes after them.", "structure": {"cell": {"a": 6.117, "c": 11.803}, "sites": [["Ag", "4a", 0, 0, 0], ["In", "4b", 0, 0, 0.5], ["Se", "8d", 0.2555, 0.25, 0.125]], "relaxed_in": "r²SCAN+rVV10", "starting_structure": "a measured one from the Crystallography Open Database"}, "values": {"host_band_gap_eV": 0.93, "stable_charges": [3, 2, 1, 0], "further_charges_may_be_stable": true, "transition_levels": [{"charges": "+3/+2", "above_valence_band_eV": 0.28, "below_conduction_band_eV": 0.66}, {"charges": "+2/+1", "above_valence_band_eV": 0.43, "below_conduction_band_eV": 0.51}, {"charges": "+1/0", "above_valence_band_eV": 0.92, "below_conduction_band_eV": 0.01, "kind": "shallow donor"}], "formation_energy_with_fermi_level_at_valence_band_top_eV": {"+3": 1.06, "+2": 1.33, "+1": 1.76, "0": 2.68}, "formation_energy_with_fermi_level_in_mid_gap_eV": 2.23, "growth_for_these_energies": {"favours_the_defect": "most", "chemical_potentials_from_elements_at_0_K_eV": {"In": -0.82}, "in_equilibrium_with": ["elemental Ag", "solid AgIn₃Se₅ (structure by analogy)"]}, "opposite_growth": {"chemical_potentials_from_elements_at_0_K_eV": {"In": -1.73}, "in_equilibrium_with": ["solid AgSe₂ (structure by analogy)"], "adds_to_formation_energy_eV": 0.91}, "unpaired_electrons": {"+3": 0, "+2": 1, "+1": 0}, "capture_of_a_carrier": {"charge_before": 2, "captures": "electron", "zero_phonon_line_eV": 0.51, "relaxation_energy_eV": 0.25, "mean_phonon_energy_meV": 17, "huang_rhys_factor": 14.4, "classical_barrier_to_nonradiative_capture_eV": 0.06, "emission_peak_if_radiative_eV": null, "emission_width_at_300_K_eV": null}}, "ground_state": {"method": "r²SCAN+rVV10", "program": "our DFT code", "energy_above_hull_meV_per_atom": 0, "magnetic_order": "none"}, "notes_on_the_results": {"notes": ["Charges from +3 to +1 were calculated, in a supercell of 48 atoms whose images lie 11.3 Å apart. There, at one mean-value k-point, away from Γ, VASP relaxed six defect structures with PBEsol, and then, with r²SCAN+rVV10, the best at each charge that the defect held. A relaxation stops, often at its first step in the second functional, once it is predicted to gain under 4 meV more in the first or 8 meV in the second, and that gain is counted. One that runs out of steps may have up to 50 meV left. The size correction (after Kumagai and Oba) uses a static permittivity of 10.5 to 11.1 by axis, from our DFT code's perturbation theory with r²SCAN. That functional gives this crystal a direct gap of only 0.41 eV, so the permittivity is a rough one, from a coarse k-mesh that avoids the points of high symmetry.", "Aligned by the mean electrostatic potential, HSE06's valence-band top lies 0.35 eV below r²SCAN+rVV10's, and its conduction-band bottom 0.24 eV above r²SCAN+rVV10's, whose gap is 0.35 eV with the supercell's settings. Unless it is said below, a deep level stays put while those edges move, so its depth changes by that edge's shift.", "The level (+1/0) is shallow: no supercell had that charge, and a hydrogen-like model with a calculated band mass of 0.09 free-electron masses binds it by roughly 0.011 eV.", "At a charge of +3, it has 4 Se at 2.64 to 2.67 Å and 3 Ag at 2.81 to 3.10 Å. At a charge of +2, with one unpaired electron and 36% of the atoms' spin on one In and one Se, it has 4 Se at 2.76 to 2.79 Å, 3 Ag at 2.83 to 2.92 Å and 2 In at 3.35 Å. At a charge of +1, it has 3 Ag at 2.82 to 2.91 Å, 4 Se at 2.82 to 2.96 Å and 3 In at 3.20 to 3.38 Å.", "From its element at 0 K, whatever else that would form, it costs 0.82 eV less.", "At a charge of +2 the defect can capture an electron from the conduction-band bottom, which frees 0.51 eV. The atoms then move, by 4.2 amu^½ Å in mass-weighted distance, and give 0.25 eV to phonons, so the emission peaks at 0.25 eV. Of that relaxation, 0.05 eV is the correction for the cell's size, mostly for the ions' polarisation beyond it. The motion and its forces are only those within the cell. By the forces that set off that motion, the phonons' mean energy is 17 meV, and so the Huang–Rhys factor is 14. That makes the band 0.16 eV wide at half its height in the cold, and 0.27 eV at 300 K. The two states' parabolas cross 0.06 eV up, which is the classical barrier to capture without light. Any error in HSE06's gap passes into these energies. Stiff modes rule the phonons' mean energy, so the Huang–Rhys factor is a lower bound. By these energies so much of what the capture frees goes to phonons that it would hardly give light, so its peak and width are only for information. In our tests in GaN, this method's emission peaks were 0.15 to 0.9 eV too low.", "No run was made at a charge of 0, so a deeper state there isn't ruled out. No run was made at a negative charge, since the search stops where PBEsol shows no level of the defect's own for more electrons, so such a state isn't ruled out. That near the valence-band top, and at so high a charge, (+3/+2) may not lie in the gap at all, given the error of the correction for the cell's size. Not every starting structure settled in the search for a distortion that traps an electron at a charge of +3, so a lower state at a charge of +2 may have been missed.", "The size correction reaches 1.9 eV, so the energy at a charge of +3 is less sure. The level (+3/+2) lies inside r²SCAN's own valence band, and would leave the gap if it moved with that edge to HSE06's. The charge +2 is stable by only 0.08 eV, which is within this method's error, so it may not be stable at all. Each charge's spin was chosen in PBEsol, at a k-point that splits degenerate levels, so a higher one may be the true one. Only its likeliest places were calculated, so a lower one may have been missed. Only the nearest neighbours are listed, so longer bonds may be left out."]}, "run_times": {"this_property": ["Our DFT code, r²SCAN single point, 2 runs (8 atoms): 8 s (75 k-points) and 14 s (200 k-points) on 4 vCPUs.", "Our DFT code, r²SCAN single point with band energies, 3 runs (8 atoms, 5×5×5 k-mesh): from 10 s (bands at 3 k-points) to 20 s (bands at 70 k-points) on 4 vCPUs (AMD EPYC), summing to 40 s.", "Our DFT code, HSE06 single point, 2 runs (8 atoms, 75 k-points): 35 to 37 s each on 16 vCPUs (AMD EPYC).", "Our DFT code, r²SCAN DFPT permittivity and Born charges with their ground state (8 atoms, 75 k-points): 2.3 min on 16 vCPUs (AMD EPYC).", "Our DFT code, r²SCAN DFPT Γ-point phonons with their ground state (8 atoms, 75 k-points): 11 min on 16 vCPUs (AMD EPYC).", "pydefect, finite-size charge corrections, 11 runs: 2 to 3 s each on 4 vCPUs, summing to 24 s.", "Its runs, timed or not, include those on the perfect crystal, and any on an element, but not those behind its hull of competing phases."]}}